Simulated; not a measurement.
{"formula": "Rb3LiPa2Te6", "space_group": "C2/m", "property": "band gap", "method": {"name": "HSE06, without phonons or spin–orbit coupling", "program": "dft", "known_error": "We have no test on such magnets, and in our tests on four magnetic dioxides of actinides HSE06 missed the measured gap by 0.3 eV on average."}, "notes": ["Spin–orbit coupling, which is left out, splits a partly filled f shell, and may change this gap markedly.", "Coordinates of k are in the reciprocal axes of the conventional cell.", "The remaining notes are on the crystal's structure and ground state.", "Few compounds of Pa have been made, so a missing competing phase is likelier than usual.", "A partly filled 5f shell has several states in r²SCAN, and a calculation can end in one that is up to 0.1 eV per atom above the lowest, with another gap and another ranking of the magnetic orders.", "r²SCAN+rVV10 can choose the wrong magnetic order, or give one to a crystal that really has none."], "caution": "The crystal's structure or ground state is in some doubt; see the notes after the results.", "structure": {"cell": {"a": 7.884, "b": 13.661, "c": 8.777, "beta": 107.33}, "sites": [["Rb", "2a", 0, 0, 0], ["Rb", "4g", 0, 0.338, 0], ["Li", "2d", 0, 0.5, 0.5], ["Pa", "4h", 0, 0.1672, 0.5], ["Te", "4i", 0.2268, 0, 0.6996], ["Te", "8j", 0.2381, 0.3294, 0.7026]], "relaxed_in": "r²SCAN+rVV10", "starting_structure": "a calculated one from the Alexandria database"}, "values": {"band_gap_eV": 2.47, "gap_type": "direct", "valence_top_at": "zone-boundary point k = (0, 1, 0)", "conduction_bottom_at": "zone-boundary point k = (0, 1, 0)", "least_direct_gap_eV": 2.47, "band_gap_with_spin_orbit_eV": null}, "ground_state": {"method": "r²SCAN+rVV10", "program": "dft", "energy_above_hull_meV_per_atom": 15, "band_gap_eV": 0.92, "band_gap_with_spin_orbit_eV": 0.7, "magnetic_order": "antiferromagnetic"}, "notes_on_the_results": {"notes": ["The valence bands are as high at a point near k = (0.33, 0.33, 0.33), to within 0.01 eV.", "HSE06 with spin–orbit coupling isn't set up here for magnets. The change that the coupling makes in r²SCAN+rVV10 would leave a gap of 2.25 eV, but what it does to this partly filled shell there needn't hold in HSE06.", "The remaining notes are on the crystal's structure and ground state.", "The ground state's moments on protactinium are the spins alone, without the orbital moments that spin–orbit coupling brings. The real moments on protactinium, and their order, may be quite different, or they may vanish."]}, "run_times": {"this_property": ["HSE06 single point with band energies (12 atoms, 3×3×3 k-mesh, bands at 7 k-points, spin-polarised): 5.0 min on 16 vCPUs (AMD EPYC).", "HSE06 single point with band energies (12 atoms, 3×3×3 k-mesh, bands at 7 k-points, spin-polarised): 6.2 min on 32 vCPUs (Intel Xeon).", "PBEsol+U single point, 2 runs (12 atoms, 8 k-points, spin-polarised): 46 s to 6.5 min each on 4 vCPUs (Intel Xeon).", "PBEsol+U search for the lowest filling of the orbitals (12 atoms, 8 k-points, spin-polarised, light settings): 7.0 min on 4 vCPUs (Intel Xeon).", "Together these used 5.6 vCPU-hours."]}}